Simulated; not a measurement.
{"formula": "LaPt2Ge2", "space_group": "P2_1/m", "property": "relaxed structure and formation energy", "method": {"name": "r²SCAN", "program": "our DFT code", "known_error": "On alloys and other crystals with few anions or none in our tests, it missed measured formation enthalpies by 0.05 eV per atom and volumes by 1.5% on average. Its competing phases and elements may have used any of our builds. Put on one zero, their energies agreed within 0.13 meV per atom in nine of ten, but about one magnetic run in fifty ended in another state."}, "notes": ["A learned potential took the relaxation's first steps, and DFT finished it. No distortion of lower symmetry was looked for, except any that an order of spins or orbitals brings, so the crystal may be unstable against one.", "The values with spin–orbit coupling rest on a further run, with no atom moved. All the others leave it out. In our tests on six compounds, our DFT code and VASP differed by 0.01 eV per atom on average in the coupling's effect on the formation energy.", "The hull is built from a list of measured and predicted phases of these elements, in the same method. Most of those were relaxed by a learned potential and then loosely by DFT, which in a few left the potential's cell as it was.", "In our tests the cohesive energies of 22 transition metals missed by 0.4 eV per atom on average, and a compound carries its elements' errors in proportion.", "The states at the Fermi level are averaged over about 0.1 eV.", "A label such as Pt1 counts that element's sites, in the structure's order.", "The formation energy is relative to double hcp La, fcc Pt and diamond Ge.", "The relaxed crystal is itself among the listed phases, one from the Materials Project."], "structure": {"cell": {"a": 4.443, "b": 4.429, "c": 9.911, "beta": 90.53}, "sites": [["La", "2e", 0.248, 0.25, 0.2546], ["Pt", "2e", 0.2539, 0.25, 0.6215], ["Pt", "2e", 0.7776, 0.25, 0.0011], ["Ge", "2e", 0.2703, 0.25, 0.8737], ["Ge", "2e", 0.7519, 0.25, 0.5003]], "relaxed_in": "r²SCAN", "before_relaxation": {"source": "a calculated one from the Open Quantum Materials Database", "space_group": "P2_1/m", "cell": {"a": 4.485, "b": 4.455, "c": 9.913, "beta": 90.74}, "sites": [["La", "2e", 0.2456, 0.25, 0.2545], ["Pt", "2e", 0.256, 0.25, 0.6233], ["Pt", "2e", 0.7867, 0.25, 0.0015], ["Ge", "2e", 0.2813, 0.25, 0.8752], ["Ge", "2e", 0.7522, 0.25, 0.5005]]}}, "values": {"formation_energy_eV_per_atom": -1.034, "energy_above_hull_meV_per_atom": 11, "cohesive_energy_eV_per_atom": 5.64, "band_gap_eV": 0.0, "states_at_fermi_level_per_eV_per_atom": 0.49, "unenhanced_sommerfeld_coefficient_mJ_per_K2_per_mol_of_atoms": 1.14, "density_g_per_cm3": 11.48, "volume_Å3_per_atom": 19.5, "magnetic_order": "none", "formation_energy_with_spin_orbit_eV_per_atom": -1.018, "band_gap_with_spin_orbit_eV": 0.0, "states_at_fermi_level_with_spin_orbit_per_eV_per_atom": 0.46, "dimensions_of_bonding": 3, "is_polar": false, "nearest_neighbours_Å": {"Pt–Ge": 2.5, "La–Pt": 3.25}, "neighbours": {"La": "8 Pt at 3.25 to 3.46 Å and 8 Ge at 3.29 to 3.43 Å [1 more Ge at 3.78 Å]", "Pt1": "5 Ge (1 at 2.50, 3 at 2.52 and 1 at 2.53 Å) and 4 La (2 at 3.36 and 2 at 3.38 Å)", "Pt2": "4 Ge (1 at 2.54, 2 at 2.55 and 1 at 2.57 Å), 4 Pt (2 at 2.97 and 2 at 3.31 Å) and 4 La (1 at 3.25, 2 at 3.37 and 1 at 3.46 Å)", "Ge1": "5 Pt at 2.50 to 2.57 Å and 4 La (2 at 3.34 and 2 at 3.43 Å) [1 more La at 3.78 Å]", "Ge2": "4 Pt (3 at 2.52 and 1 at 2.53 Å), 4 Ge (2 at 3.13 and 2 at 3.15 Å) and 4 La (3 at 3.29 and 1 at 3.30 Å)"}, "lowest_mixture_of_other_formulas": [{"formula": "La3Pt4Ge6", "space_group": "P2_1/m", "share_of_atoms": 0.52, "formation_energy_eV_per_atom": -1.024, "structure_is_by_analogy": true}, {"formula": "LaPt3Ge2", "space_group": "C2/m", "share_of_atoms": 0.48, "formation_energy_eV_per_atom": -0.924, "structure_is_from": "Alexandria"}], "energy_above_that_mixture_meV_per_atom": -58}, "measured": ["Measured on LaPt2Ge2 (P21/c): band gap 0 eV (a metal, no gap)."], "notes_on_the_results": {"notes": ["The crystal lies 11 meV per atom above another structure of this formula, one from the Materials Project in space group P2_1/c. That structure has a formation energy of −1.045 eV per atom and 19.5 Å³ per atom, and is listed with 20 atoms in its primitive cell. On its own mesh of k-points, that structure's gap is zero in r²SCAN. The Materials Project or the COD lists a sample in that space group.", "No lower state came from starting with parallel or opposed spins."]}, "run_times": {"relaxation_and_ground_state": ["The learned potential PET-MAD, first guess at the structure, which DFT may not use (10 atoms): 11 s on 4 vCPUs (Intel Xeon).", "Our DFT code, r²SCAN single point, 4 runs (10 atoms): from 10 s (168 k-points, light settings) to 23 s (48 k-points, spin-polarised) on 4 vCPUs (Intel Xeon), summing to 69 s.", "Our DFT code, r²SCAN single point, 8 runs (spin-polarised, light settings): from 6 s (10 atoms, 168 k-points) to 32 s (20 atoms, 84 k-points) on 16 vCPUs, summing to 2.3 min.", "Our DFT code, r²SCAN relaxation, 2 runs (10 atoms): 18 s (486 k-points, 5 steps) and 31 s (196 k-points, 6 steps) on 16 vCPUs.", "Our DFT code, r²SCAN single point with band energies (10 atoms, 252 k-points, bands at 342 k-points): 21 s on 16 vCPUs (Intel Xeon).", "Our DFT code, r²SCAN single point with density of states (10 atoms, 96 k-points, 768-point k-mesh for the density of states): 23 s on 16 vCPUs (AMD EPYC).", "Our DFT code, r²SCAN+SOC single point with density of states (10 atoms, 96 k-points, 768-point k-mesh for the density of states): 47 s on 16 vCPUs (Intel Xeon).", "Together these used 80 vCPU-minutes."]}}